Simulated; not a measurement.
{"formula": "Nd3Co11B4", "space_group": "P6/mmm", "property": "magnetic ground state among collinear orders", "method": {"name": "r²SCAN", "program": "our DFT code", "known_error": "On metals of V to Ni other than oxides and halides in our tests, it told rightly whether a magnet has a net moment or is an antiferromagnet in 82 of 96, made strong magnets' net moments 14% too large on average, and gave moments to 13 of 22 that have no magnetic order. Its competing phases and elements may have used any of our builds. Put on one zero, their energies agreed within 0.13 meV per atom in nine of ten, but about one magnetic run in fifty ended in another state."}, "notes": ["The moments are spins alone, and a site's is that within a sphere whose radius is about 0.4 of its atom's shortest bond.", "A label such as Nd1 counts that element's sites, in the structure's order.", "Moments that are too large can reverse the polarisation's sign, as they do in iron.", "Nd is calculated as trivalent, with its 4f electrons held in the core, so their moment and levels are left out. Its PAW file is pslibrary's, regenerated with an added f projector that was set by agreement with VASP.", "r²SCAN puts the magnetic metals Cr, Fe and Co too low in energy beside many of their compounds, so one that has been made can seem unstable, most of all where that element is among its competing phases.", "In our tests r²SCAN made most magnetic metals' net moments too large, a few by over half. A weak moment can be several times too large, and even a large one may not be real."], "caution": "Some of these results are doubtful; see the notes after them.", "structure": {"cell": {"a": 5.129, "c": 9.666}, "sites": [["Nd", "1a", 0, 0, 0], ["Nd", "2e", 0, 0, 0.344], ["Co", "2c", "1/3", "2/3", 0], ["Co", "3g", 0.5, 0, 0.5], ["Co", "6i", 0.5, 0, 0.2014], ["B", "4h", "1/3", "2/3", 0.3517]], "relaxed_in": "r²SCAN", "starting_structure": "a measured one from the Crystallography Open Database"}, "values": {"magnetic_order_without_4f_moments": "ferromagnetic", "kind_of_order_is_decided_in_this_method": true, "net_moment_without_4f_moments_μB_per_formula_unit": 9.93, "magnetisation_without_4f_moments_T": 0.53, "site_moments_without_4f_moments_μB": {"Nd1": -0.25, "Nd2": -0.11, "Co1": 1.97, "Co3": 1.31, "B": -0.03}, "list_of_orders": [{"order": "parallel spins with another filling of the orbitals", "energy_meV_per_magnetic_atom": -6.2}, {"order": "parallel spins", "energy_meV_per_magnetic_atom": 0}, {"order": "spins opposed in none of the Co1–Co3 pairs at 2.45 Å, none of the Co3–Co3 pairs at 2.56 Å and all at 5.77 Å", "energy_meV_per_magnetic_atom": 6.7}, {"order": "spins opposed in all of the Co1–Co3 pairs at 2.45 Å, none of the Co3–Co3 pairs at 2.56 Å and none at 5.77 Å (1.1 to 1.4 μB on Co)", "energy_meV_per_magnetic_atom": 216}]}, "ground_state": {"method": "r²SCAN", "program": "our DFT code", "energy_above_hull_meV_per_atom": 73}, "notes_on_the_results": {"notes": ["By their coarse meshes of k-points, the list's energies can be several meV off.", "The polarisation is averaged over about 0.1 eV, and is negative since it favours the minority spin.", "This is the lowest state found from 13 collinear starts. The list's distances and energies, per magnetic atom, are from rougher runs with fewer k-points, on the structure relaxed from parallel spins. With the two compared states relaxed and with the full k-points, the best other state lies 5.6 meV per magnetic atom higher. The list leaves out further states, from +61 up. The atoms that count as magnetic here are 8/11 of the Co."]}}